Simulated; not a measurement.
{"formula": "AlPSe2S2", "space_group": "P222", "property": "electronic permittivity and Born charges", "method": {"name": "HSE06 perturbation theory, with the ions held, on the structure from r²SCAN+rVV10", "program": "dft", "known_error": "In our tests of HSE06 on 19 crystals without moments, the electronic permittivity was typically 2% from the measured one, and at worst 35% too low."}, "notes": ["The indices and the reflectance, at normal incidence, hold well below the gap and above the vibrations, and the polarisability is by Clausius and Mossotti's relation. A single permittivity is a mean over directions, and the single index and the reflectance follow from the mean electronic permittivity. The principal indices are listed lowest first, and the birefringence is their spread.", "Tensors have x along a and y in the plane of a and b, and a Born tensor is that of the atom at its site's listed position, with a row for each direction of the field. An element's sites are numbered in the structure's order.", "The structure's stability wasn't tested in HSE06.", "The remaining notes are on the crystal's structure and ground state.", "The gap in r²SCAN+rVV10 is typically 20 to 30% too narrow, by our tests."], "caution": "The crystal's structure or ground state is in some doubt; see the notes after the results.", "structure": {"cell": {"a": 5.672, "b": 5.939, "c": 9.637}, "sites": [["Al", "1a", 0, 0, 0], ["Al", "1f", 0.5, 0, 0.5], ["P", "1b", 0.5, 0, 0], ["P", "1h", 0.5, 0.5, 0.5], ["Se", "4u", 0.275, 0.2716, 0.3749], ["S", "4u", 0.2748, 0.1989, 0.8847]], "relaxed_in": "r²SCAN+rVV10", "starting_structure": "a calculated one, made by putting other elements into a structure from the Materials Project or the Crystallography Open Database and relaxing it with the learned potential PET-OMat"}, "values": {"electronic_permittivity": 4.15, "refractive_index": 2.04, "principal_refractive_indices": [1.967, 2.04, 2.099], "birefringence": 0.132, "reflectance_below_the_gap": 0.116, "electronic_polarisability_Å3_per_formula_unit": 19.8, "electronic_permittivity_tensor": [[4.16, 0, 0], [0, 4.41, 0], [0, 0, 3.87]], "born_charges_e": [{"site": "Al1", "mean": 2.19, "tensor": [[4.08, 0, 0], [0, 1.04, 0], [0, 0, 1.45]]}, {"site": "Al2", "mean": 2.02, "tensor": [[0.98, 0, 0], [0, 3.86, 0], [0, 0, 1.23]]}, {"site": "P1", "mean": 2.33, "tensor": [[3.54, 0, 0], [0, 1.42, 0], [0, 0, 2.03]]}, {"site": "P2", "mean": 2.1, "tensor": [[1.26, 0, 0], [0, 3.86, 0], [0, 0, 1.18]]}, {"site": "Se", "mean": -1.02, "tensor": [[-0.59, -0.11, -0.39], [-0.08, -1.88, -0.09], [-0.39, -0.05, -0.59]]}, {"site": "S", "mean": -1.14, "tensor": [[-1.87, 0.23, -0.19], [0.16, -0.67, 0.2], [-0.16, 0.33, -0.88]]}]}, "ground_state": {"method": "r²SCAN+rVV10", "program": "dft", "energy_above_hull_meV_per_atom": 35, "magnetic_order": "none"}, "notes_on_the_results": {"notes": ["The remaining notes are on the crystal's structure and ground state.", "The crystal's relaxation moved far from the starting structure."]}, "run_times": {"this_property": ["HSE06 single point (12 atoms, 18 k-points): 19 s on 16 vCPUs (Intel Xeon).", "HSE06 DFPT permittivity and Born charges with their ground state (12 atoms, 18 k-points, further k-points of its own for the field's response): 2.8 min on 16 vCPUs (Intel Xeon).", "Together these used 49 vCPU-minutes."]}}